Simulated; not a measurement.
{"formula": "NaPdPS4", "space_group": "I4/mcm", "property": "relaxed structure and formation energy", "method": {"name": "r²SCAN", "program": "dft", "known_error": "On compounds other than oxides and halides in our tests, it missed measured formation enthalpies by 0.06 eV per atom and volumes by 1.6% on average. Its competing phases and elements may have used any of our builds. Put on one zero, their energies agreed within 0.13 meV per atom in nine of ten, but about one magnetic run in fifty ended in another state."}, "notes": ["A learned potential took the relaxation's first steps, and DFT finished it. No distortion of lower symmetry was looked for, except any that an order of spins or orbitals brings, so the crystal may be unstable against one.", "The hull is built from a list of measured and predicted phases of these elements, in the same method. Most of those were relaxed by a learned potential and then loosely by DFT, which in a few left the potential's cell as it was.", "In our tests the cohesive energies of 22 transition metals missed by 0.4 eV per atom on average, and a compound carries its elements' errors in proportion.", "Our list of phases has no other structure of this formula, so none was compared.", "The gap in r²SCAN is typically 20 to 30% too narrow, by our tests."], "values": {"formation_energy_eV_per_atom": -0.677, "energy_above_hull_meV_per_atom": 0, "cohesive_energy_eV_per_atom": 3.59, "band_gap_eV": 1.35, "gap_is_direct": false, "least_direct_gap_eV": 1.6, "density_g_per_cm3": 2.87, "volume_Å3_per_atom": 23.85, "magnetic_order": "none", "dimensions_of_bonding": 3, "is_polar": false, "nearest_neighbours_Å": {"P–S": 2.05, "Pd–S": 2.34, "Na–S": 3.1}, "neighbours": {"Na": "8 S at 3.10 Å", "Pd": "4 S at 2.34 Å [PdS₄ square, angles 83 to 97°]", "P": "4 S at 2.05 Å", "S": "1 P at 2.05 Å, 1 Pd at 2.34 Å (P–S–Pd 89°) and 2 Na at 3.10 Å"}, "lowest_mixture_of_other_formulas": [{"formula": "Na4PdP2S8", "space_group": "P-1", "share_of_atoms": 0.536, "formation_energy_eV_per_atom": -0.879, "structure_is_from": "OQMD"}, {"formula": "Pd3P2S8", "space_group": "P-3m1", "share_of_atoms": 0.464, "formation_energy_eV_per_atom": -0.399, "structure_is_from": "the Materials Project"}], "energy_above_that_mixture_meV_per_atom": -21}, "measured": ["Measured at an unlisted temperature: a = 7.307 Å and c = 12.231 Å (Coste et al., Journal of Solid State Chemistry 175, 133, 2003; COD 1532618). The relaxed volume is 2.3% larger. In the measured cell, the relaxed fractional coordinates put every atom within 0.01 Å of its measured place.", "Measured: volume 23.33 Å³/atom (diffraction)."], "structure": {"cell": {"a": 7.35, "c": 12.362}, "sites": [["Na", "4a", 0, 0, 0.25], ["Pd", "4d", 0, 0.5, 0], ["P", "4b", 0, 0.5, 0.25], ["S", "16l", 0.1497, 0.6497, 0.1415]], "relaxed_in": "r²SCAN", "before_relaxation": {"source": "a measured one from the Crystallography Open Database", "space_group": "I4/mcm", "cell": {"a": 7.307, "c": 12.231}, "sites": [["Na", "4a", 0, 0, 0.25], ["Pd", "4d", 0, 0.5, 0], ["P", "4b", 0, 0.5, 0.25], ["S", "16l", 0.1504, 0.6504, 0.1414]]}}, "notes_on_the_results": {"notes": ["Through its 8 S, Na shares edges with 4 Na and 4 P, and corners with 8 Pd. Through its 4 S, Pd shares edges with 2 P, and corners with 8 Na. Through its 4 S, P shares edges with 4 Na and 2 Pd.", "The formation energy is relative to bcc Na, fcc Pd (ferromagnetic in r²SCAN, unlike the real metal; the moments lower that metal by about 10 meV per Pd atom), black P (measured enthalpies usually start from red P or else from white P, which lies higher) and orthorhombic S₈.", "The relaxed crystal is itself among the listed phases, one from the Materials Project, and the Materials Project or the COD lists a sample in its space group.", "No moments survive from a start with parallel spins.", "The band gap is indirect, from the zone-boundary point k = (0, 0, 1) to the zone-boundary point k = (0.5, 0.5, 0). The least direct gap lies at the zone-boundary point k = (0.5, 0.5, 0). Here k is in the reciprocal axes of the conventional cell."]}, "run_times": {"relaxation_and_ground_state": ["r²SCAN single point, 2 runs (14 atoms): 10 s (5×5×5 k-mesh) and 14 s (32 k-points, spin-polarised) on 4 vCPUs (AMD EPYC).", "r²SCAN relaxation (14 atoms, 32 k-points, 6 steps): 13 s on 4 vCPUs (AMD EPYC).", "r²SCAN single point with band energies, 3 runs (14 atoms, 3×3×3 k-mesh): from 7 s (bands at 18 k-points) to 13 s (bands at 43 k-points) on 4 vCPUs (AMD EPYC), summing to 28 s.", "Together these used 4.3 vCPU-minutes."]}}